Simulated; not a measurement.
{"formula": "Ba3NiRuIrO9", "space_group": "P-3m1", "property": "Mössbauer parameters", "of": {"nucleus": "99Ru"}, "method": {"name": "r²SCAN", "program": "dft", "known_error": "In our tests its isomer shifts missed 11 measured ones by 0.06 mm/s on average, of a range of 1.9."}, "notes": ["The parameters are for atoms at rest. Velocities are for the γ ray of 89.4 keV. They are calculated without the U, on the structure and in the magnetic order that r²SCAN+U gave. The coupling is eQVzz, for the excited level's tabulated quadrupole moment Q of +231 mb (Stone, IAEA, INDC(NDS)-0833, 2021).", "The hyperfine field rests on the calculated magnetic order, leaves out its orbital and dipolar parts, which can be as large, and isn't given as a value. In our tests on two oxides, with parallel spins, it was 0.9 and 2.9 times the measured one.", "The isomer shift is against Ru metal, from the density at the nucleus by a straight line that is fitted to the measured shifts of 11 sites. Four of those are complex ions, which we calculated in salts of our own choice. We haven't compared this nucleus's calculated couplings with measured ones.", "Spin–orbit coupling is left out, which can move the gradients at and beside Ir. In our tests it moved some heavy elements' by next to nothing, and Bi's in Bi₂Se₃ by over half.", "The gradients are those of the magnetic state, whose order, uneven filling of the orbitals or slight distortion can give a site a gradient or an asymmetry that the structure's symmetry forbids.", "The gradient at Ru depends on how its open d shell is filled, which spin–orbit coupling, left out here, can change. In our tests on four salts of Fe with nearly degenerate d orbitals, the splittings were mostly 1.6 to 3 times too large.", "The remaining notes are on the crystal's structure and ground state.", "The ground state's band edges weren't searched for again with spin–orbit coupling, so its gap with that may be too wide. The ground state's two gaps alone don't show whether spin–orbit coupling has inverted the bands.", "The magnetic orders were compared without spin–orbit coupling, which is strong on Ru and Ir, and can change which is lowest.", "r²SCAN+U can choose the wrong magnetic order, or give one to a crystal that really has none."], "caution": "The crystal's structure or ground state is in some doubt; see the notes after the results.", "values": {"sites": {"Ru": {"isomer_shift_mm_per_s": -0.02, "quadrupole_coupling_mm_per_s": -0.05, "Vzz_1e21_V_per_m2": -0.69, "asymmetry": 0, "Vzz_axis": "along c", "contact_hyperfine_field_T": null}}}, "structure": {"cell": {"a": 5.757, "c": 14.21}, "sites": [["Ba", "2c", 0, 0, 0.2485], ["Ba", "2d", "1/3", "2/3", 0.0858], ["Ba", "2d", "1/3", "2/3", 0.4119], ["Ni", "1a", 0, 0, 0], ["Ni", "1b", 0, 0, 0.5], ["Ru", "2d", "1/3", "2/3", 0.6533], ["Ir", "2d", "1/3", "2/3", 0.8433], ["O", "6i", 0.1712, 0.8288, 0.5824], ["O", "6i", 0.1706, 0.8294, 0.9176], ["O", "6i", 0.4848, 0.5152, 0.7492]], "relaxed_in": "r²SCAN+U (U = 2.4 eV on Ni)", "starting_structure": "a calculated one from the Materials Project"}, "ground_state": {"method": "r²SCAN+U", "program": "dft", "energy_above_hull_meV_per_atom": 9, "magnetic_order": "ferrimagnetic", "kind_of_order_is_decided_in_this_method": false}, "notes_on_the_results": {"notes": ["At Ru the calculation gives a contact hyperfine field of −38.5 T, counted as positive along the crystal's net spin moment.", "By Löwdin's projections, Ru's d orbitals hold 6.07 electrons, and dxy + dx²−y² − (dxz + dyz)/2 − dz² is 0.00, with z along the axis of Vzz. These counts move charge from anions to cations, so they compare only between sites with like neighbours, and to about 0.03 electron. A positive imbalance makes Vzz more positive, but uneven p orbitals, which aren't counted, often outweigh it.", "The remaining notes are on the crystal's structure and ground state.", "The magnetic order is undecided, since the lowest states are too close to rank with confidence.", "The Ir ions lie on a symmetry axis and, by a rough count from the net moment, may have their d level partly filled, and no run started from a Jahn–Teller distortion that alternates from ion to ion. So r²SCAN+U could have missed a gap that needs such a distortion, or an order of the orbitals or charges.", "The electrons with a U may settle in several states, and this is the lowest that a search found in this cell.", "The crystal comes out as a metal with its U, which suits insulators: a U favours moments, and an order of charges or orbitals that would open a gap can be missed."]}, "run_times": {"this_property": ["r²SCAN single point (30 atoms, 36 k-points, spin-polarised): 85 s on 4 vCPUs (AMD EPYC).", "r²SCAN single point, 2 runs (30 atoms, 243 k-points, spin-polarised): 84 s to 1.9 min each on 16 vCPUs.", "r²SCAN single point with electric field gradients, 2 runs (30 atoms, spin-polarised): 76 s (243 k-points) and 2.2 min (144 k-points) on 16 vCPUs.", "Together these used 1.9 vCPU-hours."]}}